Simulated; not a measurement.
{"formula": "YZnPO", "space_group": "R-3m", "property": "thermal expansion", "method": {"name": "the quasi-harmonic approximation to first order (Grüneisen's relation), by finite displacements in r²SCAN", "program": "The DFT code for the forces and stresses, with our own scripts for the phonons and their sums", "known_error": "In our test of r²SCAN on 31 insulators without moments, mostly simple and all bonded in three dimensions, the mean coefficient near 300 K was typically 9% from the measured one, and nine in ten were within 20%, while the seven whose axes were compared, all uniaxial, were typically 1 × 10⁻⁶/K off along an axis and 4 at worst, which a crystal that expands more may exceed."}, "notes": ["The phonons are frozen waves at 7 special wavevectors, in supercells of up to 32 atoms, with the crystal pulled and pushed by up to 0.8%.", "The modes and the stiffness are kept as at 0 K, so above 300 K a real crystal's coefficient usually rises further than these do.", "The full quasi-harmonic approximation, which lets the crystal soften as it swells, tends to overshoot in insulators. Here the full approximation takes each frequency as a straight line in the strain. In our test on seven cubic crystals, a fifth to a third of its rise over the first-order value came from that simplification.", "The listed modes are at the volume of 0 K, and their Grüneisen parameters are for pressure from all sides. A single mode's is less sure than a group's, above all at a low frequency.", "Left out are defects, melting and other changes of phase, and any anharmonicity beyond the modes' shift with strain.", "A mean coefficient is over the directions, and at one temperature unless a range is named. The bulk moduli are Reuss's bound. Those at 0 and 300 K are the static lattice's at those temperatures' volumes, so they have only the softening that comes from swelling. The modes are grouped by frequency, and their Grüneisen parameters are weighted by heat capacity. Those, the thermal pressures and any compliances are at the volume of 0 K with zero-point motion, and the mean coefficient is the thermal pressure over three times the modulus there.", "Wavevectors q are in the reciprocal axes of the conventional cell.", "The remaining notes are on the crystal's structure and ground state.", "The gap in r²SCAN is typically 20 to 30% too narrow, by our tests."], "caution": "The crystal's structure or ground state is in some doubt; see the notes after the results.", "values": {"mean_linear_expansion_at_300_K_1e-6_per_K": 10.4, "expansion_by_axis_at_300_K_1e-6_per_K": {"a": 9.2, "b": 9.2, "c": 12.7}, "thermal_pressure_by_axis_at_300_K_MPa_per_K": {"a": 3.2, "b": 3.2, "c": 3.4}, "compliances_at_0_K_per_TPa": {"S11 + S12": 4.13, "S13": -1.19, "S33": 5.94}, "mean_linear_expansion_by_temperature_1e-6_per_K": {"100 K": 5.5, "200 K": 9.1, "300 K": 10.4, "400 K": 10.9, "500 K": 11.2, "700 K": 11.4, "1000 K": 11.6, "1300 K": 11.6}, "mean_linear_expansion_from_300_to_1000_K_1e-6_per_K": 11.3, "fully_quasi_harmonic_expansion_at_300_K_1e-6_per_K": 10.9, "mean_gruneisen_parameter_at_300_K": 1.5, "mean_frequency_by_third_of_the_modes_cm-1": {"lowest": 113, "middle": 235, "highest": 390}, "gruneisen_parameter_by_third_of_the_modes": {"lowest": 1.5, "middle": 1.8, "highest": 1.2}, "part_of_mean_expansion_by_third_of_the_modes_1e-6_per_K": {"lowest": 3.8, "middle": 4.3, "highest": 2.3}, "thermal_pressure_at_300_K_MPa_per_K": 3.3, "zero_point_swelling_percent_of_volume": 0.59, "volume_at_300_K_Å3_per_atom": 16.61, "density_at_300_K_g_per_cm3": 5.03, "static_bulk_modulus_GPa": 108, "bulk_modulus_at_0_K_GPa": 106, "bulk_modulus_at_300_K_GPa": 103, "heat_capacity_at_constant_pressure_at_300_K_J_per_K_mol_atoms": 22.1, "specific_heat_at_300_K_J_per_g_K": 0.44, "calculated_wavevectors": [{"at": "q = (0, 0, 3/2)", "percent_of_zone": 6.2, "modes_as_cm-1_and_gruneisen_parameter": [[44, 1.3], [44, 1.3], [62, 1.6], [62, 1.6], [93, 2.6], [98, 1.4], [106, 1.9], [106, 1.9], [134, 1.6], [134, 1.6], [139, 2.1], [239, 0.93], [292, 1.49], [292, 1.49], [302, 1.58], [302, 1.58], [318, 1.51], [322, 1.64], [331, 1.96], [331, 1.96], [394, 1.46], [394, 1.46], [463, 0.71], [577, 0.5]]}, {"at": "q = (0, 1/4, 5/4)", "percent_of_zone": 25.0, "modes_as_cm-1_and_gruneisen_parameter": [[80, 1.4], [83, 1.8], [86, 0.4], [90, 1.4], [115, 1.4], [124, 2.5], [129, 1.4], [143, 1.6], [144, 1.5], [152, 1.7], [187, 1.53], [219, 2.41], [232, 1.66], [295, 2.0], [298, 1.82], [307, 1.86], [316, 1.61], [327, 1.31], [336, 1.24], [360, 1.2], [393, 1.04], [403, 1.36], [479, 0.84], [497, 0.83]]}, {"at": "q = (1/4, 0, 1)", "percent_of_zone": 12.5, "modes_as_cm-1_and_gruneisen_parameter": [[76, 0.1], [81, 1.1], [94, 1.7], [96, 1.8], [111, 1.1], [123, 2.5], [130, 1.2], [141, 1.8], [143, 1.7], [152, 1.7], [184, 1.84], [226, 1.0], [235, 2.59], [291, 2.05], [302, 1.62], [303, 2.03], [317, 1.64], [328, 1.35], [337, 1.2], [359, 1.23], [397, 1.02], [403, 1.36], [483, 0.86], [490, 0.83]]}, {"at": "q = (1/2, 0, 1/2)", "percent_of_zone": 6.2, "modes_as_cm-1_and_gruneisen_parameter": [[83, 0.6], [91, 2.4], [106, 0.3], [113, 2.4], [122, 1.3], [131, 1.4], [154, 1.7], [155, 1.3], [163, 1.4], [168, 0.8], [217, 2.12], [224, 2.32], [270, 1.45], [276, 2.22], [282, 2.68], [311, 1.45], [323, 1.5], [331, 1.41], [344, 1.23], [361, 1.21], [366, 0.78], [410, 1.29], [477, 0.88], [503, 0.87]]}, {"at": "q = (0, 1/2, 1)", "percent_of_zone": 12.5, "modes_as_cm-1_and_gruneisen_parameter": [[82, 0.5], [90, 2.2], [112, 2.5], [113, 0.8], [115, 0.9], [133, 1.4], [155, 1.7], [156, 1.3], [164, 0.9], [166, 1.7], [218, 2.09], [242, 1.34], [259, 2.24], [279, 1.99], [282, 2.66], [312, 1.5], [322, 1.49], [325, 1.42], [349, 1.22], [359, 1.2], [365, 0.79], [410, 1.29], [479, 0.88], [500, 0.87]]}, {"at": "q = (1/4, 1/4, 3/4)", "percent_of_zone": 25.0, "modes_as_cm-1_and_gruneisen_parameter": [[92, 2.3], [108, 0.8], [110, 2.2], [125, 1.5], [137, 1.3], [139, 1.1], [143, 1.1], [156, 1.3], [158, 1.4], [179, 1.77], [212, 1.88], [217, 1.49], [249, 2.68], [269, 2.39], [295, 2.18], [322, 1.34], [325, 1.32], [333, 1.3], [344, 1.09], [349, 1.24], [367, 1.17], [425, 1.12], [487, 0.89], [488, 0.88]]}, {"at": "q = (1/4, 1/4, 3/2)", "percent_of_zone": 12.5, "modes_as_cm-1_and_gruneisen_parameter": [[92, 2.4], [108, 0.7], [108, 2.2], [124, 1.5], [140, 1.4], [140, 1.0], [141, 1.2], [159, 1.0], [159, 1.4], [176, 1.97], [214, 1.79], [217, 1.5], [255, 2.38], [261, 2.78], [297, 2.15], [323, 1.36], [324, 1.31], [330, 1.29], [344, 1.07], [354, 1.26], [365, 1.17], [424, 1.12], [487, 0.9], [487, 0.88]]}]}, "structure": {"cell": {"a": 3.875, "c": 30.299}, "sites": [["Y", "6c", 0, 0, 0.1203], ["Zn", "6c", 0, 0, 0.3037], ["P", "6c", 0, 0, 0.3877], ["O", "6c", 0, 0, 0.1945]], "relaxed_in": "r²SCAN", "starting_structure": "a calculated one from the Materials Project"}, "ground_state": {"method": "r²SCAN", "program": "dft", "energy_above_hull_meV_per_atom": 0, "magnetic_order": "none"}, "notes_on_the_results": {"notes": ["As a check, a set that samples the zone more coarsely (2 special wavevectors, in supercells of up to 32 atoms) gives a mean coefficient of 10.5 × 10⁻⁶/K and a mean Grüneisen parameter of 1.51, both at 300 K. Along an axis the two sets' coefficients differ by up to 0.3 × 10⁻⁶/K. Both sets were chosen by the learned potentials PET-OMAD and PET-MAD, which give 11.3 and 10.6 × 10⁻⁶/K for the mean coefficient at 300 K, on structures that the potentials relaxed and DFT didn't.", "In the coarser set of wavevectors, the Grüneisen parameters of the groups of modes differ by up to 0.06, and their mean frequencies by up to 2%.", "No mode at these wavevectors has a negative Grüneisen parameter.", "In DFT the crystal has no imaginary mode at the wavevectors that were calculated for these numbers, near the volume that zero-point motion gives it. It is stable throughout the zone in the learned potentials PET-OMAD, PET-MAD and PET-OMat, on structures that the potentials relaxed and DFT didn't.", "A separate calculation of its harmonic spectrum, by frozen waves, found no imaginary mode at its own wavevectors.", "The remaining notes are on the crystal's structure and ground state.", "Learned potentials relaxed some other structures of this formula and put them higher, and DFT didn't calculate them, so one may still be lower."]}, "run_times": {"this_property": ["The learned potential PET-OMAD, relaxation, and quasi-harmonic phonons in supercells (8-atom unit cell): 2.6 min on 4 vCPUs (AMD EPYC).", "The learned potential PET-MAD, relaxation, and quasi-harmonic phonons in supercells (8-atom unit cell): 3.3 min on 4 vCPUs (AMD EPYC).", "The learned potential PET-OMat, relaxation, and quasi-harmonic phonons in supercells (8-atom unit cell): 2.4 min on 4 vCPUs (AMD EPYC).", "r²SCAN single point, 18 runs (8 atoms, 169 k-points): 7 to 17 s each on 4 vCPUs (Intel Xeon), summing to 3.2 min.", "r²SCAN single point, 272 runs: from 5 s (16 atoms, 96 k-points) to 97 s (32 atoms, 48 k-points) on 16 vCPUs, summing to 2.1 h.", "Together these used 35 vCPU-hours."]}}